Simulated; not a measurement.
{"formula": "LuRh3C", "space_group": "Pm-3m", "property": "orbital make-up of the electronic states", "method": {"name": "r²SCAN, with Löwdin's projections of the states", "program": "our DFT code", "known_error": "In our tests on 61 crystals, our DFT code and VASP agreed within 0.05 eV on a centre and 1 point on a share nine times in ten, but another choice of orbitals often changes a share by 10 to 60% of itself, and typically moves a centre by 0.1 eV, or by 0.3 for an early metal's d and 0.7 for a metal's p."}, "notes": ["Our DFT code projects the states on free atoms' orbitals, made orthogonal by Löwdin's method, and our own script averages over energy, so counts and shares are approximate.", "A shell's centre is the mean energy of the middle 80% of its filled states, over all its element's atoms, and its marks are the means around their 10% and 90% points. Its count includes its share of the bonds, so a formally empty shell has one too.", "Energies are from the Fermi level, and states are counted down to −12 eV, or −17 for Lu 5d and C 2p. A shell may have gaps between its marks, so its centre is a mean and needn't be a level. Weight in a distant band can pull a mark far out, and the centre too.", "Densities of states are of both spins, and are converged to about 5%, except beside narrow peaks and in dips. Those at the Fermi level are averaged over about 0.1 eV, so beside a steep edge they take in its tail.", "The rest of the states lies in shells that aren't named, such as most elements' outer s, or in no orbital, as between the atoms. Most metals' empty p shells aren't projected on, so their neighbours' counts and shares take in part of that weight.", "The d shell of Lu is wide enough to take in part of the neighbours' states, so its weight in the filled states and at the Fermi level can be too high.", "r²SCAN puts Lu's filled 4f levels too high, so their centre is too shallow.", "These states are calculated without spin–orbit coupling, which would split Lu 4f."], "structure": {"cell": {"a": 4.118}, "sites": [["Lu", "1a", 0, 0, 0], ["Rh", "3c", 0, 0.5, 0.5], ["C", "1b", 0.5, 0.5, 0.5]], "relaxed_in": "r²SCAN", "starting_structure": "a calculated one from the Materials Project"}, "values": {"filled_shells": {"Lu 5d": {"electrons_per_atom": 1.9, "centre_eV": -3.35, "lower_mark_eV": -5.8, "upper_mark_eV": -1.5}, "Lu 4f": {"electrons_per_atom": 14.0, "centre_eV": -4.71, "lower_mark_eV": -4.8, "upper_mark_eV": -4.6}, "Rh 4d": {"electrons_per_atom": 8.1, "centre_eV": -3.02, "lower_mark_eV": -5.7, "upper_mark_eV": -1.1}, "C 2p": {"electrons_per_atom": 3.1, "centre_eV": -6.07, "lower_mark_eV": -7.6, "upper_mark_eV": -3.1}}, "states_at_the_fermi_level_per_eV_per_atom": 0.079, "mean_states_per_eV_per_atom_in_ranges_from_the_fermi_level": {"−1.5 to 0 eV": 0.52, "−0.3 to 0 eV": 0.23, "0 to 0.3 eV": 0.11, "0 to 1.5 eV": 0.52}, "shares_at_the_fermi_level_percent": {"Rh 4d": 78, "C 2p": 8, "Lu 5d": 2, "the rest": 13}, "states_at_the_fermi_level_per_eV_per_atom_of_its_element": {"Lu 5d": 0.009, "Lu 4f": 0.0, "Rh 4d": 0.1, "C 2p": 0.03}}, "ground_state": {"method": "r²SCAN", "program": "our DFT code", "energy_above_hull_meV_per_atom": 27, "magnetic_order": "none"}, "notes_on_the_results": {"notes": ["Within 1.5 eV of the Fermi level the density of states, per eV and atom and averaged over about 0.1 eV, is highest (1.14) at the lower end of that range. Within 1.5 eV of the Fermi level it is lowest (0.077) at −0.05 eV."]}, "run_times": {"this_property": ["Our DFT code, r²SCAN single point with density of states (5 atoms, 9×9×9 k-mesh, 16×16×16 k-mesh for the density of states): 13 s on 4 vCPUs (AMD EPYC)."]}}